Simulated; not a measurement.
{"series": "The intrinsic stacking fault on (1 1 1) in fcc Rh, by biaxial strain", "what_changes": "the biaxial strain", "about": "These values are gathered from the members' own records, and the series may have further members that aren't given here. A pair of members is compared in the methods that have both. The methods disagree on it if two put it in opposite orders, each by more than any stated margin, and it's otherwise too close to tell if one is within that margin. Signs are counted likewise. A percentage is null where the mean size is within the margin. Agreement between methods doesn't show that they're right.", "quantities": [{"quantity": "the fault's energy, in mJ/m²", "methods_and_checks": [{"for": ["−2% of biaxial strain", "+2% of biaxial strain"], "about": "r²SCAN relaxed a member in the DFT code, with plane waves and PAW, and any other functional is a single point on that structure, scaled to its own volume but for HSE06 and TASK. The strain lies in the fault's plane, and the crystal is free along the normal. Against measured intrinsic faults in eight fcc metals, three of them from compilations, the median error was 7% (11 mJ/m²) in r²SCAN, 9% in PBEsol and 21% in RPBE. Other stackings weren't checked, nor any hcp metal but Co. The effect of strain or of carriers hasn't been checked against measurements."}, {"for": ["none"], "about": "r²SCAN relaxed a member in the DFT code, with plane waves and PAW, and any other functional is a single point on that structure, scaled to its own volume but for HSE06 and TASK. Against measured intrinsic faults in eight fcc metals, three of them from compilations, the median error was 7% (11 mJ/m²) in r²SCAN, 9% in PBEsol and 21% in RPBE. Other stackings weren't checked, nor any hcp metal but Co."}], "members": [{"member": "−2% of biaxial strain", "r2SCAN": 263.0, "PBEsol": 242.0, "RPBE": 210.0, "LDA": 253.0}, {"member": "none", "r2SCAN": 248.0, "PBEsol": 224.0, "RPBE": 194.0, "LDA": 235.0}, {"member": "+2% of biaxial strain", "r2SCAN": 207.0, "PBEsol": 179.0, "RPBE": 155.0, "LDA": 188.0}], "agreement": {"margin": 2.0, "all methods": {"on_each_member's_sign": {"agree": 3, "disagree": 0}, "on_each_pair's_order": {"agree": 3, "disagree": 0}}, "PBEsol against r2SCAN": {"on_each_member's_sign": {"agree": 3, "disagree": 0}, "on_each_pair's_order": {"agree": 3, "disagree": 0}, "mean_difference": -24.3, "mean_absolute_difference_as_percent_of_the_mean_size": 10.2, "mean_absolute_difference_in_changes_between_members_as_percent_of_their_mean_size": 12.5}, "RPBE against r2SCAN": {"on_each_member's_sign": {"agree": 3, "disagree": 0}, "on_each_pair's_order": {"agree": 3, "disagree": 0}, "mean_difference": -53.0, "mean_absolute_difference_as_percent_of_the_mean_size": 22.1, "mean_absolute_difference_in_changes_between_members_as_percent_of_their_mean_size": 3.6}, "LDA against r2SCAN": {"on_each_member's_sign": {"agree": 3, "disagree": 0}, "on_each_pair's_order": {"agree": 3, "disagree": 0}, "mean_difference": -14.0, "mean_absolute_difference_as_percent_of_the_mean_size": 5.8, "mean_absolute_difference_in_changes_between_members_as_percent_of_their_mean_size": 16.1}}}]}